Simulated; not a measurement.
{"formula": "ZrGa2Al6", "space_group": "C2/m", "property": "relaxed structure and formation energy", "method": {"name": "r²SCAN", "program": "dft", "known_error": "On alloys and other crystals with few anions or none in our tests, it missed measured formation enthalpies by 0.05 eV per atom and volumes by 1.5% on average. Its competing phases and elements may have used any of our builds. Put on one zero, their energies agreed within 0.13 meV per atom in nine of ten, but about one magnetic run in fifty ended in another state."}, "notes": ["A learned potential took the relaxation's first steps, and DFT finished it. No distortion of lower symmetry was looked for, except any that an order of spins or orbitals brings, so the crystal may be unstable against one.", "The hull is built from a list of measured and predicted phases of these elements, in the same method. Most of those were relaxed by a learned potential and then loosely by DFT, which in a few left the potential's cell as it was.", "In our tests the cohesive energies of 22 transition metals missed by 0.4 eV per atom on average, and a compound carries its elements' errors in proportion.", "The states at the Fermi level are averaged over about 0.1 eV.", "A label such as Al1 counts that element's sites, in the structure's order.", "The formation energy is relative to ω-Zr (lower in r²SCAN than its usual form), α-Ga and fcc Al.", "Our list of phases has no other structure of this formula, so none was compared."], "values": {"formation_energy_eV_per_atom": -0.148, "energy_above_hull_meV_per_atom": 100, "cohesive_energy_eV_per_atom": 3.81, "band_gap_eV": 0.0, "states_at_fermi_level_per_eV_per_atom": 0.34, "unenhanced_sommerfeld_coefficient_mJ_per_K2_per_mol_of_atoms": 0.79, "density_g_per_cm3": 4.28, "volume_Å3_per_atom": 16.92, "magnetic_order": "none", "dimensions_of_bonding": 3, "is_polar": false, "nearest_neighbours_Å": {"Ga–Al": 2.7, "Al–Al": 2.72, "Zr–Ga": 2.86}, "neighbours": {"Zr": "4 Ga at 2.86 Å and 8 Al (2 at 2.91, 4 at 2.96 and 2 at 2.98 Å) [cuboctahedron]", "Ga": "10 Al at 2.70 to 3.08 Å and 2 Zr at 2.86 Å [cuboctahedron]", "Al1": "8 Al (7 at 2.75 to 2.90 and 1 at 3.24 Å), 3 Ga (2 at 2.87 and 1 at 3.01 Å) and 1 Zr at 2.91 Å [cuboctahedron]", "Al2": "5 Al (2 at 2.72 and 3 at 2.79 Å), 3 Zr (2 at 2.96 and 1 at 2.98 Å) and 4 Ga (2 at 2.99, 1 at 3.06 and 1 at 3.08 Å) [cuboctahedron]", "Al3": "3 Ga (1 at 2.70 and 2 at 2.75 Å) and 9 Al at 2.76 to 3.24 Å [cuboctahedron]"}, "shortest_distances_of_other_pairs_Å": {"Zr–Zr": 3.87, "Ga–Ga": 3.87}, "lowest_mixture_of_other_formulas": [{"formula": "Al", "share_of_atoms": 0.556}, {"formula": "ZrGa2Al", "space_group": "I4/mmm", "share_of_atoms": 0.444, "formation_energy_eV_per_atom": -0.557, "structure_is_from": "our own calculations"}], "energy_above_that_mixture_meV_per_atom": 100}, "structure": {"cell": {"a": 9.819, "b": 3.872, "c": 8.536, "beta": 110.2}, "sites": [["Zr", "2a", 0, 0, 0], ["Ga", "4i", 0.3425, 0, 0.7589], ["Al", "4i", 0.0177, 0, 0.667], ["Al", "4i", 0.3231, 0, 0.1089], ["Al", "4i", 0.333, 0, 0.439]], "relaxed_in": "r²SCAN", "before_relaxation": {"source": "a calculated one from the Alexandria database", "space_group": "C2/m", "cell": {"a": 9.94, "b": 3.854, "c": 8.654, "beta": 109.33}, "sites": [["Zr", "2a", 0, 0, 0], ["Ga", "4i", 0.3419, 0, 0.7595], ["Al", "4i", 0.0176, 0, 0.669], ["Al", "4i", 0.3211, 0, 0.1106], ["Al", "4i", 0.338, 0, 0.4435]]}}, "notes_on_the_results": {"notes": ["No lower state came from starting with parallel or opposed spins."]}, "run_times": {"relaxation_and_ground_state": ["The learned potential PET-MAD, first guess at the structure, which DFT may not use (9 atoms): 11 s on 4 vCPUs (Intel Xeon).", "r²SCAN single point, 5 runs (9 atoms): from 7 s (72 k-points, spin-polarised) to 10 s (240 k-points, light settings) on 4 vCPUs (AMD EPYC), summing to 44 s.", "r²SCAN single point, 7 runs: from 4 s (9 atoms, 240 k-points, spin-polarised, light settings) to 13 s (18 atoms, 120 k-points, spin-polarised, light settings) on 16 vCPUs, summing to 50 s.", "r²SCAN relaxation, 2 runs (9 atoms): 9 s (675 k-points, 4 steps) and 11 s (288 k-points, 8 steps) on 16 vCPUs (AMD EPYC).", "r²SCAN single point with band energies (9 atoms, 288 k-points, bands at 432 k-points): 7 s on 16 vCPUs (AMD EPYC).", "Together these used 24 vCPU-minutes."]}}